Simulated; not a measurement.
{"formula": "Nb10Si6C", "space_group": "P-31m", "property": "thermal expansion", "method": {"name": "the quasi-harmonic approximation to first order (Grüneisen's relation), by finite displacements in r²SCAN", "program": "The DFT code for the forces and stresses, with our own scripts for the phonons and their sums", "known_error": "In our test of r²SCAN on 24 metals, mostly elements, the mean coefficient near 300 K was typically 10% from the measured one, and nine in ten were within 27%, while along an axis r²SCAN and PBEsol differed by up to 7 × 10⁻⁶/K in seven metals, and by 17 in a layered one."}, "notes": ["The phonons are frozen waves at one special wavevector, in a supercell of 34 atoms, with the crystal pulled and pushed by up to 0.8%.", "The modes and the stiffness are kept as at 0 K, so above 300 K a real crystal's coefficient usually rises further than these do.", "The full quasi-harmonic approximation, which lets the crystal soften as it swells and here, as a simplification, takes each frequency as a straight line in the strain, is no surer than the first order.", "In our test, a finer set of wavevectors typically moved the Grüneisen parameter of a group of modes by under 0.1, but by up to 0.4, and its mean frequency by up to 6%.", "The listed modes are at the volume of 0 K, and their Grüneisen parameters are for pressure from all sides. A single mode's is less sure than a group's, above all at a low frequency.", "In a metal the axes are much less sure than their mean.", "Left out are defects, melting and other changes of phase, and any anharmonicity beyond the modes' shift with strain.", "A mean coefficient is over the directions, and at one temperature unless a range is named. The bulk moduli are Reuss's bound. Those at 0 and 300 K are the static lattice's at those temperatures' volumes, so they have only the softening that comes from swelling. The modes are grouped by frequency, and their Grüneisen parameters are weighted by heat capacity. Those, the thermal pressures and any compliances are at the volume of 0 K with zero-point motion, and the mean coefficient is the thermal pressure over three times the modulus there."], "structure": {"cell": {"a": 7.566, "c": 5.248}, "sites": [["Nb", "2c", "1/3", "2/3", 0], ["Nb", "2d", "1/3", "2/3", 0.5], ["Nb", "6k", 0.2415, 0, 0.2441], ["Si", "6k", 0.3998, 0, 0.7412], ["C", "1a", 0, 0, 0]], "relaxed_in": "r²SCAN", "starting_structure": "a guess, made by putting other elements into another crystal's structure, and relaxing or resizing it with learned potentials"}, "values": {"mean_linear_expansion_at_300_K_1e-6_per_K": 6.3, "expansion_by_axis_at_300_K_1e-6_per_K": {"a": 4.6, "b": 4.6, "c": 9.6}, "thermal_pressure_by_axis_at_300_K_MPa_per_K": {"a": 3.5, "b": 3.5, "c": 4.6}, "compliances_at_0_K_per_TPa": {"S11 + S12": 2.15, "S13": -0.65, "S33": 3.11}, "mean_linear_expansion_by_temperature_1e-6_per_K": {"100 K": 3.1, "200 K": 5.4, "300 K": 6.3, "400 K": 6.7, "500 K": 6.9, "700 K": 7.1, "1000 K": 7.2, "1300 K": 7.3}, "mean_linear_expansion_from_300_to_1000_K_1e-6_per_K": 6.9, "fully_quasi_harmonic_expansion_at_300_K_1e-6_per_K": 6.5, "mean_gruneisen_parameter_at_300_K": 1.65, "mean_frequency_by_third_of_the_modes_cm-1": {"lowest": 147, "middle": 228, "highest": 410}, "gruneisen_parameter_by_third_of_the_modes": {"lowest": 1.7, "middle": 1.7, "highest": 1.6}, "part_of_mean_expansion_by_third_of_the_modes_1e-6_per_K": {"lowest": 2.4, "middle": 2.2, "highest": 1.6}, "thermal_pressure_at_300_K_MPa_per_K": 3.9, "zero_point_swelling_percent_of_volume": 0.39, "volume_at_300_K_Å3_per_atom": 15.42, "density_at_300_K_g_per_cm3": 7.03, "static_bulk_modulus_GPa": 211, "bulk_modulus_at_0_K_GPa": 208, "bulk_modulus_at_300_K_GPa": 205, "heat_capacity_at_constant_pressure_at_300_K_J_per_K_mol_atoms": 22.1, "specific_heat_at_300_K_J_per_g_K": 0.339, "electrons_part_of_heat_capacity_J_per_K_mol_atoms": 0.3, "calculated_wavevectors": [{"at": "A", "modes_as_cm-1_and_gruneisen_parameter": [[109, 1.5], [109, 1.5], [122, 3.2], [130, 1.5], [130, 1.5], [141, 1.4], [141, 1.4], [143, 0.9], [143, 0.9], [151, 2.4], [151, 2.4], [151, 1.7], [151, 1.7], [174, 1.68], [182, 1.67], [186, 1.98], [186, 1.98], [188, 1.6], [190, 1.48], [192, 1.61], [192, 1.61], [210, 1.55], [217, 1.66], [217, 1.66], [217, 1.66], [217, 1.66], [226, 1.77], [228, 1.8], [249, 1.54], [249, 1.39], [271, 1.99], [271, 1.99], [274, 1.85], [274, 1.85], [283, 1.78], [287, 1.67], [349, 1.65], [359, 1.6], [367, 1.61], [367, 1.61], [367, 1.61], [367, 1.61], [414, 1.53], [414, 1.53], [420, 1.52], [420, 1.52], [429, 1.54], [429, 1.51], [561, 1.29], [567, 1.29], [567, 1.29]]}]}, "ground_state": {"method": "r²SCAN", "program": "dft", "energy_above_hull_meV_per_atom": 0, "magnetic_order": "none"}, "notes_on_the_results": {"notes": ["The wavevectors were chosen by the learned potentials PET-OMAD and PET-MAD, which give 8.9 and 7.8 × 10⁻⁶/K for the mean coefficient at 300 K, on structures that the potentials relaxed and DFT didn't. To judge by them, this set may miss the mean coefficient by 0.1 × 10⁻⁶/K, and an axis by 1.3.", "No mode at these wavevectors has a negative Grüneisen parameter.", "In DFT the crystal has no imaginary mode at the wavevectors that were calculated for these numbers, near the volume that zero-point motion gives it. The electrons are smeared by 0.25 eV, which can hide an instability that comes from states near the Fermi level. The crystal is stable throughout the zone in the learned potentials PET-OMAD, PET-MAD and PET-OMat, on structures that the potentials relaxed and DFT didn't.", "A separate calculation of its harmonic spectrum, by frozen waves, found no imaginary mode at its own wavevectors."]}, "run_times": {"this_property": ["The learned potential PET-OMAD, relaxation, and quasi-harmonic phonons in supercells (17-atom unit cell): 1.9 min on 4 vCPUs (AMD EPYC).", "The learned potential PET-MAD, relaxation, and quasi-harmonic phonons in supercells (17-atom unit cell): 3.1 min on 4 vCPUs (AMD EPYC).", "The learned potential PET-OMat, relaxation, and quasi-harmonic phonons in supercells (17-atom unit cell): 2.1 min on 4 vCPUs (AMD EPYC).", "r²SCAN single point, 18 runs (17 atoms, 175 k-points): 30 to 48 s each on 4 vCPUs (Intel Xeon), summing to 10 min.", "r²SCAN single point, 24 runs (34 atoms, 75 k-points): 21 s to 1.7 min each on 16 vCPUs, summing to 24 min.", "Together these used 7.6 vCPU-hours."]}}